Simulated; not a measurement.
{"formula": "MnAl5", "space_group": "Pmma", "property": "orbital make-up of the electronic states", "method": {"name": "r²SCAN, with Löwdin's projections of the states", "program": "our DFT code", "known_error": "In our tests on 61 crystals, our DFT code and VASP agreed within 0.05 eV on a centre and 1 point on a share nine times in ten, but another choice of orbitals often changes a share by 10 to 60% of itself, and typically moves a centre by 0.1 eV, or by 0.3 for an early metal's d and 0.7 for a metal's p."}, "notes": ["Our DFT code projects the states on free atoms' orbitals, made orthogonal by Löwdin's method, and our own script averages over energy, so counts and shares are approximate.", "A shell's centre is the mean energy of the middle 80% of its filled states, over all its element's atoms, and its marks are the means around their 10% and 90% points. Its count includes its share of the bonds, so a formally empty shell has one too.", "Energies are from the Fermi level, and states are counted down to −12 eV, or −17 for Al 3p. A shell may have gaps between its marks, so its centre is a mean and needn't be a level. Weight in a distant band can pull a mark far out, and the centre too.", "Densities of states are of both spins, and are converged to about 5%, except beside narrow peaks and in dips. Those at the Fermi level are averaged over about 0.1 eV, so beside a steep edge they take in its tail.", "The rest of the states lies in shells that aren't named, such as most elements' outer s, or in no orbital, as between the atoms. Most metals' empty p shells aren't projected on, so their neighbours' counts and shares take in part of that weight.", "The remaining notes are on the crystal's structure and ground state.", "r²SCAN can give a metal moments that are too large, or that the real one lacks, and can choose the wrong order."], "caution": "The crystal's structure or ground state is in some doubt; see the notes after the results.", "values": {"filled_shells": {"Mn 3d": {"electrons_per_atom": 6.0, "centre_eV": -2.38, "lower_mark_eV": -4.1, "upper_mark_eV": -0.7}, "Al 3p": {"electrons_per_atom": 2.1, "centre_eV": -4.36, "lower_mark_eV": -8.7, "upper_mark_eV": -1.0}}, "states_at_the_fermi_level_per_eV_per_atom": 0.37, "mean_states_per_eV_per_atom_in_ranges_from_the_fermi_level": {"−1.5 to 0 eV": 0.43, "−0.3 to 0 eV": 0.36, "0 to 0.3 eV": 0.42, "0 to 1.5 eV": 0.51}, "shares_at_the_fermi_level_percent": {"Al 3p": 42, "Mn 3d": 33, "the rest": 25}, "states_at_the_fermi_level_per_eV_per_atom_of_its_element": {"Mn 3d": 0.72, "Al 3p": 0.19}}, "structure": {"cell": {"a": 8.575, "b": 2.938, "c": 7.29}, "sites": [["Mn", "2e", 0.25, 0, 0.1801], ["Al", "2a", 0, 0, 0], ["Al", "2e", 0.25, 0, 0.5402], ["Al", "2f", 0.25, 0.5, 0.8737], ["Al", "4j", 0.0311, 0.5, 0.3221]], "relaxed_in": "r²SCAN", "starting_structure": "a calculated one from the Alexandria database"}, "ground_state": {"method": "r²SCAN", "program": "our DFT code", "energy_above_hull_meV_per_atom": 86, "magnetic_order": "antiferromagnetic"}, "notes_on_the_results": {"notes": ["Within 1.5 eV of the Fermi level the density of states, per eV and atom and averaged over about 0.1 eV, is highest (0.60) at +1.45 eV. Within 1.5 eV of the Fermi level it is lowest (0.36) at −0.20 eV.", "The remaining notes are on the crystal's structure and ground state.", "In its magnetic order, a distortion shifts atoms by up to 0.01 Å, which is averaged out in the structure that is given."]}, "run_times": {"this_property": ["Our DFT code, r²SCAN single point with density of states (24 atoms, 180 k-points, 792-point k-mesh for the density of states, spin-polarised): 80 s on 16 vCPUs (Intel Xeon)."]}}